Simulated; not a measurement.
{"formula": "Ce(SH)2Br", "space_group": "P2_1/m", "property": "refractive index and optical absorption", "method": {"name": "r²SCAN by independent particles, moved to HSE06's gap, without excitons, local fields, phonons or spin–orbit coupling", "program": "dft", "known_error": "We have no test on magnets, and in our tests on 54 other crystals with direct gaps over 1.2 eV, it missed the refractive index measured below the gap by 3% on average."}, "notes": ["Spin–orbit coupling, which is left out, splits a partly filled f shell, and may change the gap and this spectrum markedly.", "The onsets share the error of HSE06's gap. We have no test on such magnets, and in our tests on 44 magnetic insulators of 3d metals HSE06 missed the measured gap by 0.7 eV on average.", "The remaining notes are on the crystal's structure and ground state.", "r²SCAN leaves the 4f electron of trivalent Ce at the Fermi level, which can make an insulator a metal. A partly filled 4f shell has several states in r²SCAN, and a calculation can end in one that is up to 0.1 eV per atom above the lowest.", "r²SCAN can choose the wrong magnetic order, or give one to a crystal that really has none."], "caution": "Some of these results are doubtful; see the notes after them.", "values": {"refractive_index_at_long_wavelengths": 1.96, "electronic_permittivity": 3.83, "refractive_index_at_589_nm": 2.0, "refractive_index_at_589_nm_by_polarisation": {"nearly perpendicular to the bc plane": 1.98, "along c": 1.99, "at 3° from b": 2.01}, "birefringence_at_long_wavelengths": 0.025, "birefringence_at_589_nm": 0.029, "abbe_number": 35, "onset_of_direct_absorption_at_1_per_μm_eV": 4.3, "onset_above_band_gap_eV": 0.73, "onset_of_direct_absorption_at_10_per_μm_eV": 5.58, "direct_absorption_at_589_nm_per_μm": 0, "efficiency_of_an_ideal_solar_cell_0.5_μm_thick_by_direct_absorption_percent": 0.2}, "structure": {"cell": {"a": 7.771, "b": 4.452, "c": 7.951, "beta": 118.32}, "sites": [["Ce", "2e", 0.1676, 0.25, 0.3329], ["H", "2e", 0.2601, 0.25, 0.8439], ["H", "2e", 0.6201, 0.25, 0.2582], ["S", "2e", 0.0956, 0.25, 0.6757], ["S", "2e", 0.5931, 0.25, 0.4127], ["Br", "2e", 0.7877, 0.25, 0.9222]], "relaxed_in": "r²SCAN", "starting_structure": "a calculated one, made by putting other elements into a structure from the Materials Project or the Crystallography Open Database and relaxing it with the learned potential PET-OMat"}, "ground_state": {"method": "r²SCAN", "program": "dft", "energy_above_hull_meV_per_atom": 0, "magnetic_order": "antiferromagnetic", "kind_of_order_is_decided_in_this_method": false}, "notes_on_the_results": {"notes": ["Every transition is moved up by 2.55 eV, which makes the least direct gap 3.57 eV, as in HSE06. That is also its band gap.", "The transition across r²SCAN's least direct gap is forbidden or nearly so: its Kane energy 2|p|²/m is under 0.01 eV. No transition at that point up to 3.0 eV higher has a mean Kane energy of 1 eV.", "Direct absorption that is under 1 per μm, but can still matter in a thick piece, begins at the least direct gap of 3.57 eV.", "Some polarisation reaches 1 per μm at 3.59 eV, and each has done so by 4.38 eV. But they don't all reach it at once until 4.72 eV.", "Up to 11 eV, the mean ε₂, smoothed by 0.1 eV, has peaks of 0.55 at 5.0 eV, 1.4 at 5.8 eV and 7.5 at 8.3 eV.", "The shift exceeds the gap that it corrects, so the strength of the absorption near the edge is uncertain. Where that absorption is strong, the index is uncertain too, even at long wavelengths. In a magnet one shift for all transitions is crude, and those within an ion's own shell, which colour many such crystals, are missing. Its magnetic order, with its orbitals, has less symmetry than the given structure, and so adds to any difference between polarisations. Domains, or warmth, would average that part out. r²SCAN misplaces the f levels of Ce, so the transitions from or to them are unreliable.", "The remaining notes are on the crystal's structure and ground state.", "The magnetic order is undecided, since the states that were compared may fill their orbitals differently.", "In its magnetic order, a distortion shifts atoms by up to 0.01 Å, which is averaged out in the structure that is given.", "Beside the open 4f shell of trivalent Ce, the gap in r²SCAN usually opens at the 4f levels, and one of this size was typically a third of HSE06's in our tests."]}, "run_times": {"this_property": ["HSE06 single point with band energies (24 atoms, 3×3×3 k-mesh, bands at 10 k-points, spin-polarised): 13 min on 32 vCPUs (Intel Xeon).", "r²SCAN single point with independent-particle optics, 2 runs (24 atoms, 90 k-points, spin-polarised): 5.2 min (1 k-point for the optics, 82 empty bands) and 25 min (141 empty bands, k·p interpolation between the k-points) on 16 vCPUs (Intel Xeon).", "Together these used 15 vCPU-hours."]}}